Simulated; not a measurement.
{"formula": "Bi3SbTe6", "space_group": "R-3m", "property": "self-trapping of a carrier as a small polaron", "of": {"carrier": "hole"}, "method": {"name": "r²SCAN+rVV10 supercell at one k-point, searched from several distortions in PBEsol, with the carrier's self-interaction avoided by taking its energy from an orbital of the distorted, neutral cell and its forces from a run with a twentieth of it", "program": "VASP 6.6.1, with our DFT code for the permittivities", "known_error": "In 34 cases in oxides and halides, of which only three were free holes, it agreed with measurement on whether a carrier traps itself."}, "notes": ["Only a few of the crystal's bonds and sites were distorted, so a trap elsewhere isn't ruled out.", "The values leave out spin–orbit coupling.", "The remaining notes are on the crystal's structure and ground state.", "The ground state's band edges weren't searched for again with spin–orbit coupling, so its gap with that may be too wide. The ground state's two gaps alone don't show whether spin–orbit coupling has inverted the bands.", "Without spin–orbit coupling, the gap in r²SCAN+rVV10 of a compound of Pb, Bi or Po can be far wider than the real one, as it is in PbTe and Bi₂Te₃.", "With spin–orbit coupling a gap in r²SCAN+rVV10 is usually too narrow, unless the bands are inverted, so it needn't be nearer the real one than the gap without."], "values": {"trapping_energy_eV": 0.0}, "structure": {"cell": {"a": 8.737, "c": 31.327}, "sites": [["Bi", "18h", 0.1659, 0.8341, 0.7316], ["Sb", "6c", 0, 0, 0.3972], ["Te", "3a", 0, 0, 0], ["Te", "6c", 0, 0, 0.2126], ["Te", "9e", 0.5, 0, 0], ["Te", "18h", 0.162, 0.838, 0.5481]], "relaxed_in": "r²SCAN+rVV10", "starting_structure": "an ordered model of a disordered alloy, made by putting other elements into a structure from the Materials Project or the Crystallography Open Database and relaxing it with the learned potential PET-OMat"}, "ground_state": {"method": "r²SCAN+rVV10", "program": "our DFT code", "energy_above_hull_meV_per_atom": 0, "magnetic_order": "none"}, "notes_on_the_results": {"notes": ["The supercell has 60 atoms, and its images lie 11.6 Å apart. In that cell, at one mean-value k-point, away from Γ, VASP relaxed four starting distortions with PBEsol, in which none bound the hole, and then the likeliest of them with r²SCAN+rVV10. In r²SCAN+rVV10, at that k-point, the undistorted cell's highest filled orbital is 67% on Te, 19% on Bi and 15% on Sb, counting only what lies within spheres about the atoms.", "No self-trapped hole was found. From the likeliest starting structure it spread too far to count as localised in both functionals, even when the forces that it exerts on the atoms were artificially increased. So the trapping energy is given as 0. A large polaron, wider than the cell, isn't ruled out.", "A starting distortion around a single atom was calculated for Te and Bi, and for no other element. A lower state may have been missed, since the starting structures covered two of the four sites of Te."]}, "run_times": {"this_property": ["Our DFT code, r²SCAN single point (20 atoms, 16 k-points): 9 s on 4 vCPUs (AMD EPYC).", "Our DFT code, r²SCAN single point (20 atoms, 108 k-points): 12 s on 16 vCPUs (AMD EPYC).", "Our DFT code, r²SCAN single point with band energies, 2 runs (20 atoms, 36 k-points): 12 s (bands at 14 k-points) and 15 s (bands at 39 k-points) on 16 vCPUs (AMD EPYC).", "Our DFT code, r²SCAN DFPT Γ-point phonons, permittivity and Born charges with their ground state (20 atoms, 108 k-points, 108-point k-mesh for the density and further k-points of its own for the field's response): 15 min on 16 vCPUs (Intel Xeon).", "pydefect, finite-size charge corrections: 4 s on 4 vCPUs (AMD EPYC)."]}}